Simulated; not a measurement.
{"material": "AuCu on AlAs(001)", "family": "metallic compounds on III–V and II–VI semiconductors", "design": {"semiconductor": "AlAs", "face": "(001)", "contact": "AuCu"}, "name": "AuCu on AlAs(001)", "semiconductor": "AlAs", "semiconductor_face": "(001)", "contact": "AuCu", "contact_structure": "relaxed from COD 9004223", "contact_space_group": "P4/mmm", "spin": "none, so any magnetic order is left out", "terminating_element": null, "segregated_element": null, "method": "Periodic cells of alternating semiconductor and contact, each with two interfaces and its own orientation of the contact, which takes the strain. The learned potential PET-MAD chose each cell's endings and arrangement. Our DFT code then relaxed all but the semiconductor's middle in r²SCAN (PAW, 480 eV). A barrier joins r²SCAN's Fermi level to the bulk's HSE06 band edges through the electrostatic potential in that middle, with spin–orbit coupling in the valence edge. It and the interface energy are means of the cell's two interfaces. The interface energy is against the bulk semiconductor and the strained contact, whose strain energy is the learned potential's, at the chemical potentials given, which are in the middle of any range that is left free, and against the pure element for any added atoms. That with no reservoir has each cell at the potentials that favour it least, of those that the two crystals allow. A relaxation has settled once its forces are under 0.12 eV/Å and the next step promises under 0.03 eV, or once they are under 0.35 eV/Å and two steps have gained under 0.03 eV.", "check_against_measurements": {"summary": "This method failed its comparison with measurements on such contacts. Against 47 published barriers of cleanly laid contacts on III–V crystals, nearly all pure metals and two on an antimony-covered face, it was 0.30 eV off (root mean square), and 0.19 eV too low on average. The difference between two contacts on one crystal was 0.22 eV off, which is worse than the 0.17 eV of predicting none, though the difference between two semiconductors under one metal did beat that. These compounds, the ordered alloys and interface energies are unchecked. So these values are this method's, and aren't known to be a real contact's.", "properties": {}}, "notes": ["arsenic's chemical potential is against its layers as r²SCAN relaxed them, which lie much further apart than in grey arsenic", "every interface is clean and at 0 K; the search lets the outer 3 to 4 Å of each crystal mix, which for a reactive metal can take up most or all of the contact, as that may be only 11 Å thick", "the search is short and can miss the lowest arrangement, and the barriers have no image lowering or band bending", "the k-mesh is shifted to leave out the zone's centre, so states at a band's very edge aren't sampled; a negative barrier means that the Fermi level lies in the band, and its size is rough", "VASP supplied the band edges' small steps from the k-mesh to the true extrema, and the spin–orbit shift"], "electron_barrier_eV": 1.02, "hole_barrier_eV": 0.97, "hse06_band_gap_eV": 1.99, "interface_energy_J_per_m2": 0.65, "interface_energy_with_no_reservoir_J_per_m2": 1.02, "values_are": "means over the cells", "cells_without_a_result": 0, "barrier_standard_error_eV": 0.07, "barrier_standard_error_is": "from the 0.14 eV by which such a contact's cells usually scatter", "chemical_potentials_against_the_elements_eV": {"Al": -0.63, "As": -0.63, "Au": -0.06, "Cu": -0.06}, "cells": [{"contact_face": "(001)", "contact_strains_percent": [-1.7, -1.7], "area_angstrom2": 64.4, "formula": "Al32As28Au40Cu32", "electron_barrier_eV": 1.09, "hole_barrier_eV": 0.91, "interface_energy_J_per_m2": 0.42, "k_mesh": [4, 4, 1], "largest_force_eV_per_angstrom": 0.033, "relaxation_settled": true, "thickest_mixed_layer_angstrom": 0.0, "contact_atoms": 72, "contact_atoms_over_3.6_angstrom_from_the_semiconductors": 56, "structure_from_the_learned_potential": {"lattice_angstrom": [[8.028, 0.0, 0.0], [0.0, 8.028, 0.0], [-1.997, -1.989, 38.148]], "species": ["Cu", "Cu", "Cu", "Cu", "Cu", "Cu", "Cu", "Cu", "Au", "Au", "Au", "Au", "Au", "Au", "Au", "Au", "Al", "Al", "Al", "Al", "As", "As", "As", "As", "Al", "Al", "Al", "Al", "As", "As", "As", "As", "Al", "Al", "Al", "Al", "As", "As", "As", "As", "Al", "Al", "Al", "Al", "As", "As", "As", "As", "Al", "Al", "Al", "Al", "As", "As", "As", "As", "Al", "Al", "Al", "Al", "As", "As", "As", "As", "Al", "Al", "Al", "Al", "As", "As", "As", "As", "Al", "Al", "Al", "Al", "Au", "Au", "Au", "Au", "Au", "Au", "Au", "Au", "Cu", "Cu", "Cu", "Cu", "Cu", "Cu", "Cu", "Cu", "Au", "Au", "Au", "Au", "Au", "Au", "Au", "Au", "Cu", "Cu", "Cu", "Cu", "Cu", "Cu", "Cu", "Cu", "Au", "Au", "Au", "Au", "Au", "Au", "Au", "Au", "Cu", "Cu", "Cu", "Cu", "Cu", "Cu", "Cu", "Cu", "Au", "Au", "Au", "Au", "Au", "Au", "Au", "Au"], "cartesian_positions_angstrom": [[4.008, 4.003, -13.651], [4.007, 8.018, -13.651], [8.02, 4.001, -13.651], [8.021, 8.016, -13.65], [2.002, 6.013, -13.644], [6.017, 6.012, -13.644], [6.017, 1.999, -13.644], [2.002, 1.998, -13.644], [2.001, 4.005, -11.908], [6.014, 8.018, -11.908], [6.014, 4.005, -11.907], [2.001, 8.018, -11.906], [4.007, 6.011, -11.688], [8.021, 6.01, -11.688], [8.021, 1.997, -11.688], [4.007, 1.997, -11.688], [2.001, 6.015, -10.033], [6.014, 2.002, -10.032], [2.001, 2.002, -10.032], [6.014, 6.016, -10.032], [2.006, 8.022, -8.533], [6.019, 4.009, -8.532], [2.006, 4.008, -8.532], [6.019, 8.022, -8.532], [8.026, 0.0, -7.102], [4.012, 4.014, -7.102], [4.012, 0.0, -7.102], [8.026, 4.014, -7.102], [4.014, 6.02, -5.688], [4.014, 2.007, -5.688], [8.028, 6.02, -5.688], [8.028, 2.007, -5.688], [6.021, 2.007, -4.257], [6.021, 6.021, -4.257], [2.007, 2.007, -4.257], [2.007, 6.021, -4.257], [6.021, 4.014, -2.838], [6.021, 0.0, -2.838], [2.007, 4.014, -2.838], [2.007, 0.0, -2.838], [0.0, 0.0, -1.419], [0.0, 4.014, -1.419], [4.014, 0.0, -1.419], [4.014, 4.014, -1.419], [0.0, 2.007, 0.0], [0.0, 6.021, 0.0], [4.014, 2.007, 0.0], [4.014, 6.021, 0.0], [2.007, 6.021, 1.419], [2.007, 2.007, 1.419], [6.021, 6.021, 1.419], [6.021, 2.007, 1.419], [2.007, 0.0, 2.838], [2.007, 4.014, 2.838], [6.021, 0.0, 2.838], [6.021, 4.014, 2.838], [4.014, 4.014, 4.257], [4.014, 0.0, 4.257], [8.028, 4.014, 4.257], [8.028, 0.0, 4.257], [4.014, 6.02, 5.689], [4.014, 2.006, 5.689], [8.028, 6.02, 5.689], [8.028, 2.006, 5.689], [6.021, 6.022, 7.103], [2.007, 2.008, 7.102], [2.007, 6.022, 7.102], [6.021, 2.008, 7.102], [2.008, 0.0, 8.533], [6.021, 4.013, 8.533], [6.022, 8.027, 8.533], [2.007, 4.014, 8.533], [4.013, 4.022, 10.034], [4.014, 0.008, 10.034], [8.027, 4.022, 10.034], [-0.0, 0.008, 10.035], [4.017, 6.029, 11.691], [4.017, 2.015, 11.691], [0.003, 2.015, 11.691], [0.003, 6.029, 11.692], [6.023, 4.023, 11.905], [2.01, 4.022, 11.906], [2.01, 0.008, 11.906], [6.024, 0.009, 11.907], [0.002, 4.021, 13.644], [4.017, 4.022, 13.644], [0.003, 0.01, 13.644], [4.017, 0.006, 13.645], [2.011, 6.027, 13.652], [6.021, 6.028, 13.652], [2.007, 2.014, 13.652], [6.023, 2.016, 13.652], [6.024, 4.022, 15.46], [4.017, 2.015, 15.45], [6.024, 0.008, 15.459], [4.017, 6.029, 15.452], [2.01, 4.022, 15.46], [0.003, 2.015, 15.452], [2.01, 0.008, 15.459], [0.003, 6.029, 15.45], [4.017, 4.022, 17.264], [2.01, 2.015, 17.266], [4.017, 0.009, 17.264], [2.01, 6.029, 17.266], [0.003, 4.022, 17.264], [6.023, 2.015, 17.266], [0.003, 0.008, 17.264], [6.024, 6.029, 17.266], [6.025, 4.022, 19.076], [4.018, 2.015, 19.074], [6.025, 0.009, 19.076], [4.018, 6.029, 19.074], [2.011, 4.022, 19.076], [0.004, 2.015, 19.074], [2.011, 0.009, 19.076], [0.004, 6.029, 19.074], [4.018, 4.022, 20.885], [2.011, 2.016, 20.883], [4.018, 0.008, 20.885], [2.011, 6.029, 20.883], [0.004, 4.022, 20.885], [6.025, 2.016, 20.883], [0.004, 0.009, 20.885], [6.024, 6.029, 20.883], [6.026, 4.022, 22.698], [4.018, 2.016, 22.688], [6.026, 0.008, 22.698], [4.018, 6.03, 22.689], [2.012, 4.023, 22.699], [0.005, 2.016, 22.689], [2.012, 0.009, 22.698], [0.005, 6.03, 22.688]]}, "structure_relaxed_in_r2scan": {"lattice_angstrom": [[8.028, 0.0, 0.0], [0.0, 8.028, 0.0], [-1.998, -1.991, 38.111]], "species": ["Cu", "Cu", "Cu", "Cu", "Cu", "Cu", "Cu", "Cu", "Au", "Au", "Au", "Au", "Au", "Au", "Au", "Au", "Al", "Al", "Al", "Al", "As", "As", "As", "As", "Al", "Al", "Al", "Al", "As", "As", "As", "As", "Al", "Al", "Al", "Al", "As", "As", "As", "As", "Al", "Al", "Al", "Al", "As", "As", "As", "As", "Al", "Al", "Al", "Al", "As", "As", "As", "As", "Al", "Al", "Al", "Al", "As", "As", "As", "As", "Al", "Al", "Al", "Al", "As", "As", "As", "As", "Al", "Al", "Al", "Al", "Au", "Au", "Au", "Au", "Au", "Au", "Au", "Au", "Cu", "Cu", "Cu", "Cu", "Cu", "Cu", "Cu", "Cu", "Au", "Au", "Au", "Au", "Au", "Au", "Au", "Au", "Cu", "Cu", "Cu", "Cu", "Cu", "Cu", "Cu", "Cu", "Au", "Au", "Au", "Au", "Au", "Au", "Au", "Au", "Cu", "Cu", "Cu", "Cu", "Cu", "Cu", "Cu", "Cu", "Au", "Au", "Au", "Au", "Au", "Au", "Au", "Au"], "cartesian_positions_angstrom": [[4.009, 4.006, -13.65], [4.008, 8.02, -13.65], [8.022, 4.006, -13.65], [8.023, 8.02, -13.65], [2.002, 6.014, -13.648], [6.016, 6.014, -13.648], [6.016, 2.0, -13.648], [2.002, 2.0, -13.648], [2.002, 4.008, -11.938], [6.016, 8.021, -11.938], [6.016, 4.008, -11.937], [2.002, 8.021, -11.937], [4.009, 6.015, -11.633], [8.023, 6.014, -11.633], [8.023, 2.001, -11.633], [4.009, 2.001, -11.633], [2.002, 6.016, -10.019], [6.016, 2.002, -10.019], [2.002, 2.002, -10.019], [6.016, 6.016, -10.019], [2.005, 8.023, -8.536], [6.018, 4.01, -8.536], [2.005, 4.01, -8.536], [6.018, 8.023, -8.536], [8.026, -0.002, -7.109], [4.012, 4.012, -7.109], [4.012, -0.002, -7.109], [8.026, 4.012, -7.109], [4.013, 6.019, -5.682], [4.013, 2.005, -5.682], [8.027, 6.019, -5.682], [8.027, 2.005, -5.682], [6.021, 2.007, -4.257], [6.021, 6.021, -4.257], [2.007, 2.007, -4.257], [2.007, 6.021, -4.257], [6.021, 4.014, -2.838], [6.021, 0.0, -2.838], [2.007, 4.014, -2.838], [2.007, 0.0, -2.838], [0.0, 0.0, -1.419], [0.0, 4.014, -1.419], [4.014, 0.0, -1.419], [4.014, 4.014, -1.419], [0.0, 2.007, 0.0], [0.0, 6.021, 0.0], [4.014, 2.007, 0.0], [4.014, 6.021, 0.0], [2.007, 6.021, 1.419], [2.007, 2.007, 1.419], [6.021, 6.021, 1.419], [6.021, 2.007, 1.419], [2.007, 0.0, 2.838], [2.007, 4.014, 2.838], [6.021, 0.0, 2.838], [6.021, 4.014, 2.838], [4.014, 4.014, 4.257], [4.014, 0.0, 4.257], [8.028, 4.014, 4.257], [8.028, 0.0, 4.257], [4.014, 6.021, 5.684], [4.014, 2.008, 5.684], [8.028, 6.021, 5.684], [8.028, 2.008, 5.684], [6.021, 6.023, 7.113], [2.007, 2.009, 7.113], [2.007, 6.023, 7.113], [6.021, 2.009, 7.113], [2.008, 0.003, 8.542], [6.022, 4.017, 8.542], [6.022, 8.03, 8.542], [2.008, 4.017, 8.542], [4.015, 4.019, 10.026], [4.015, 0.006, 10.026], [8.029, 4.019, 10.026], [0.002, 0.005, 10.026], [4.016, 6.027, 11.641], [4.016, 2.013, 11.642], [0.002, 2.013, 11.641], [0.002, 6.027, 11.642], [6.023, 4.02, 11.948], [2.009, 4.02, 11.949], [2.01, 0.006, 11.949], [6.023, 0.006, 11.949], [0.003, 4.02, 13.66], [4.017, 4.021, 13.66], [0.003, 0.008, 13.66], [4.017, 0.006, 13.661], [2.01, 6.027, 13.663], [6.022, 6.027, 13.663], [2.009, 2.014, 13.663], [6.024, 2.014, 13.663], [6.024, 4.021, 15.462], [4.017, 2.014, 15.461], [6.024, 0.008, 15.461], [4.017, 6.028, 15.463], [2.01, 4.021, 15.461], [0.003, 2.014, 15.463], [2.01, 0.008, 15.462], [0.003, 6.028, 15.461], [4.017, 4.021, 17.259], [2.011, 2.015, 17.26], [4.018, 0.008, 17.259], [2.01, 6.029, 17.26], [0.004, 4.022, 17.259], [6.024, 2.015, 17.26], [0.004, 0.007, 17.259], [6.025, 6.029, 17.26], [6.024, 4.022, 19.051], [4.018, 2.015, 19.079], [6.024, 0.008, 19.051], [4.018, 6.029, 19.078], [2.011, 4.022, 19.051], [0.004, 2.015, 19.078], [2.011, 0.008, 19.051], [0.004, 6.029, 19.079], [4.018, 4.022, 20.87], [2.01, 2.015, 20.869], [4.018, 0.008, 20.87], [2.011, 6.029, 20.869], [0.004, 4.022, 20.87], [6.025, 2.015, 20.869], [0.004, 0.009, 20.87], [6.024, 6.029, 20.869], [6.025, 4.022, 22.665], [4.018, 2.015, 22.665], [6.025, 0.008, 22.665], [4.018, 6.029, 22.666], [2.011, 4.022, 22.666], [0.004, 2.015, 22.666], [2.011, 0.008, 22.665], [0.004, 6.029, 22.665]]}}, {"contact_face": "(001)", "contact_strains_percent": [-1.7, -1.7], "area_angstrom2": 80.6, "formula": "Al40As35Au50Cu40", "electron_barrier_eV": 0.98, "hole_barrier_eV": 1.01, "interface_energy_J_per_m2": 0.68, "k_mesh": [4, 4, 1], "largest_force_eV_per_angstrom": 0.034, "relaxation_settled": true, "thickest_mixed_layer_angstrom": 0.0, "contact_atoms": 90, "contact_atoms_over_3.6_angstrom_from_the_semiconductors": 70, "structure_from_the_learned_potential": {"lattice_angstrom": [[4.014, 8.028, 0.0], [-8.028, 4.014, 0.0], [0.431, 0.794, 38.29]], "species": ["Cu", "Cu", "Cu", "Cu", "Cu", "Cu", "Cu", "Cu", "Cu", "Cu", "Au", "Au", "Au", "Au", "Au", "Au", "Au", "Au", "Au", "Au", "Al", "Al", "Al", "Al", "Al", "As", "As", "As", "As", "As", "Al", "Al", "Al", "Al", "Al", "As", "As", "As", "As", "As", "Al", "Al", "Al", "Al", "Al", "As", "As", "As", "As", "As", "Al", "Al", "Al", "Al", "Al", "As", "As", "As", "As", "As", "Al", "Al", "Al", "Al", "Al", "As", "As", "As", "As", "As", "Al", "Al", "Al", "Al", "Al", "As", "As", "As", "As", "As", "Al", "Al", "Al", "Al", "Al", "As", "As", "As", "As", "As", "Al", "Al", "Al", "Al", "Al", "Au", "Au", "Au", "Au", "Au", "Au", "Au", "Au", "Au", "Au", "Cu", "Cu", "Cu", "Cu", "Cu", "Cu", "Cu", "Cu", "Cu", "Cu", "Au", "Au", "Au", "Au", "Au", "Au", "Au", "Au", "Au", "Au", "Cu", "Cu", "Cu", "Cu", "Cu", "Cu", "Cu", "Cu", "Cu", "Cu", "Au", "Au", "Au", "Au", "Au", "Au", "Au", "Au", "Au", "Au", "Cu", "Cu", "Cu", "Cu", "Cu", "Cu", "Cu", "Cu", "Cu", "Cu", "Au", "Au", "Au", "Au", "Au", "Au", "Au", "Au", "Au", "Au"], "cartesian_positions_angstrom": [[-4.495, 3.721, -13.769], [-7.545, 4.322, -13.767], [-4.126, 6.705, -13.766], [-3.892, 9.369, -13.765], [1.38, 5.814, -13.706], [-1.377, 6.248, -13.705], [-0.933, 8.977, -13.704], [0.93, 3.082, -13.702], [1.786, 8.735, -13.61], [-1.782, 3.32, -13.608], [-5.726, 5.408, -12.19], [-2.3, 10.668, -12.186], [-3.003, 5.016, -11.973], [3.006, 7.044, -11.965], [-5.394, 8.212, -11.878], [-2.623, 7.861, -11.868], [0.179, 7.418, -11.765], [-0.171, 4.641, -11.757], [-3.534, 2.202, -11.676], [-0.478, 1.831, -11.671], [1.636, 5.972, -10.091], [-1.639, 6.067, -10.088], [-1.422, 10.018, -9.948], [-6.602, 6.025, -9.943], [-2.012, 2.006, -9.744], [-6.02, 4.007, -8.586], [1.951, 4.012, -8.567], [-1.95, 8.025, -8.566], [1.998, 7.923, -8.493], [-1.999, 4.116, -8.492], [-4.015, 8.027, -7.174], [-3.995, 11.97, -7.109], [-4.033, 4.085, -7.109], [-0.013, 4.016, -7.052], [0.014, 8.025, -7.051], [-0.003, 10.073, -5.7], [-4.016, 6.063, -5.691], [-4.011, 9.991, -5.691], [0.003, 1.969, -5.7], [0.0, 6.02, -5.65], [2.007, 6.021, -4.257], [-2.007, 2.007, -4.257], [-2.007, 6.021, -4.257], [-2.007, 10.034, -4.257], [-6.021, 6.021, -4.257], [2.007, 8.028, -2.838], [-2.007, 4.014, -2.838], [-2.007, 8.028, -2.838], [-6.021, 4.014, -2.838], [2.007, 4.014, -2.838], [-4.014, 8.028, -1.419], [4.014, 8.028, -1.419], [0.0, 4.014, -1.419], [0.0, 8.028, -1.419], [-4.014, 4.014, -1.419], [-4.014, 10.034, 0.0], [0.0, 2.007, 0.0], [0.0, 6.021, 0.0], [-4.014, 2.007, 0.0], [-4.014, 6.021, 0.0], [-2.007, 6.021, 1.419], [-2.007, 10.034, 1.419], [-6.021, 6.021, 1.419], [2.007, 6.021, 1.419], [-2.007, 2.007, 1.419], [-2.007, 8.028, 2.838], [-6.021, 4.014, 2.838], [2.007, 4.014, 2.838], [2.007, 8.028, 2.838], [-2.007, 4.014, 2.838], [0.0, 4.014, 4.257], [0.0, 8.028, 4.257], [-4.014, 4.014, 4.257], [-4.014, 8.028, 4.257], [0.0, 0.0, 4.257], [0.04, 6.023, 5.7], [-4.056, 2.004, 5.691], [-4.014, 6.02, 5.65], [-3.972, 10.037, 5.692], [-0.036, 2.003, 5.702], [-2.009, 6.008, 7.048], [-6.016, 6.033, 7.054], [-2.078, 1.989, 7.108], [2.078, 6.042, 7.109], [-2.007, 10.038, 7.171], [-5.915, 8.02, 8.491], [-2.106, 4.023, 8.491], [-2.004, 7.971, 8.56], [-6.018, 4.069, 8.571], [2.001, 8.029, 8.586], [0.003, 4.018, 9.745], [0.004, 0.594, 9.937], [-0.017, 7.446, 9.95], [-3.96, 7.656, 10.079], [-4.053, 4.388, 10.091], [0.217, 5.54, 11.675], [-0.152, 2.486, 11.675], [-5.369, 6.194, 11.759], [-2.592, 5.843, 11.766], [-2.148, 8.643, 11.862], [-5.808, 3.387, 11.882], [-4.995, 9.027, 11.97], [-2.966, 3.015, 11.965], [0.662, 8.319, 12.184], [3.429, 7.732, 12.188], [1.341, 3.79, 13.608], [-1.275, 4.233, 13.61], [-1.031, 6.955, 13.703], [-6.926, 5.09, 13.704], [-3.764, 7.4, 13.704], [-4.196, 4.64, 13.706], [-3.304, 10.143, 13.765], [-0.638, 9.909, 13.765], [1.74, 6.503, 13.768], [-1.676, 1.523, 13.769], [-4.99, 9.01, 15.52], [-5.376, 6.239, 15.515], [-5.794, 3.431, 15.566], [-2.164, 8.606, 15.57], [0.211, 5.404, 15.543], [-0.142, 2.622, 15.542], [3.449, 7.81, 15.488], [-2.582, 5.801, 15.514], [-2.97, 3.029, 15.521], [0.636, 8.241, 15.494], [1.446, 3.816, 17.347], [-7.004, 5.025, 17.336], [-3.393, 10.233, 17.335], [-3.783, 7.417, 17.346], [-1.378, 4.209, 17.346], [-1.77, 1.398, 17.318], [1.84, 6.626, 17.32], [-4.18, 4.626, 17.343], [-0.557, 9.835, 17.335], [-0.958, 7.014, 17.341], [-4.981, 9.03, 19.155], [-5.388, 6.217, 19.154], [-5.789, 3.414, 19.142], [-2.171, 8.633, 19.146], [0.238, 5.416, 19.146], [-0.17, 2.604, 19.146], [3.446, 7.825, 19.141], [-2.577, 5.821, 19.15], [-2.979, 3.01, 19.142], [0.639, 8.23, 19.137], [1.429, 3.799, 20.955], [-6.986, 5.017, 20.972], [-3.378, 10.249, 20.955], [-3.78, 7.412, 20.956], [-1.378, 4.222, 20.945], [-1.77, 1.397, 20.944], [1.83, 6.626, 20.947], [-4.19, 4.613, 20.972], [-0.562, 9.848, 20.951], [-0.96, 7.023, 20.946], [-5.006, 9.022, 22.724], [-5.371, 6.222, 22.803], [-5.802, 3.411, 22.8], [-2.153, 8.639, 22.721], [0.214, 5.427, 22.778], [-0.182, 2.633, 22.747], [3.424, 7.832, 22.77], [-2.556, 5.814, 22.771], [-2.964, 2.986, 22.748], [0.653, 8.222, 22.776]]}, "structure_relaxed_in_r2scan": {"lattice_angstrom": [[4.014, 8.028, 0.0], [-8.028, 4.014, 0.0], [0.448, 0.822, 38.302]], "species": ["Cu", "Cu", "Cu", "Cu", "Cu", "Cu", "Cu", "Cu", "Cu", "Cu", "Au", "Au", "Au", "Au", "Au", "Au", "Au", "Au", "Au", "Au", "Al", "Al", "Al", "Al", "Al", "As", "As", "As", "As", "As", "Al", "Al", "Al", "Al", "Al", "As", "As", "As", "As", "As", "Al", "Al", "Al", "Al", "Al", "As", "As", "As", "As", "As", "Al", "Al", "Al", "Al", "Al", "As", "As", "As", "As", "As", "Al", "Al", "Al", "Al", "Al", "As", "As", "As", "As", "As", "Al", "Al", "Al", "Al", "Al", "As", "As", "As", "As", "As", "Al", "Al", "Al", "Al", "Al", "As", "As", "As", "As", "As", "Al", "Al", "Al", "Al", "Al", "Au", "Au", "Au", "Au", "Au", "Au", "Au", "Au", "Au", "Au", "Cu", "Cu", "Cu", "Cu", "Cu", "Cu", "Cu", "Cu", "Cu", "Cu", "Au", "Au", "Au", "Au", "Au", "Au", "Au", "Au", "Au", "Au", "Cu", "Cu", "Cu", "Cu", "Cu", "Cu", "Cu", "Cu", "Cu", "Cu", "Au", "Au", "Au", "Au", "Au", "Au", "Au", "Au", "Au", "Au", "Cu", "Cu", "Cu", "Cu", "Cu", "Cu", "Cu", "Cu", "Cu", "Cu", "Au", "Au", "Au", "Au", "Au", "Au", "Au", "Au", "Au", "Au"], "cartesian_positions_angstrom": [[-4.492, 3.721, -13.774], [-7.564, 4.299, -13.778], [-4.149, 6.69, -13.783], [-3.894, 9.343, -13.784], [1.374, 5.79, -13.732], [-1.387, 6.25, -13.731], [-0.931, 8.962, -13.727], [0.908, 3.072, -13.719], [1.788, 8.722, -13.627], [-1.786, 3.307, -13.617], [-5.739, 5.397, -12.18], [-2.303, 10.646, -12.183], [-2.998, 5.025, -11.984], [2.995, 7.01, -11.984], [-5.411, 8.191, -11.884], [-2.631, 7.851, -11.886], [0.178, 7.406, -11.796], [-0.177, 4.644, -11.772], [-3.529, 2.2, -11.677], [-0.484, 1.822, -11.661], [1.616, 5.995, -10.067], [-1.628, 6.075, -10.076], [-1.406, 10.044, -9.936], [-6.645, 6.013, -9.924], [-2.006, 2.01, -9.725], [-6.017, 4.015, -8.562], [1.958, 4.013, -8.578], [-1.945, 8.039, -8.565], [1.994, 7.925, -8.468], [-1.999, 4.13, -8.48], [-4.011, 8.031, -7.175], [-3.993, 11.97, -7.101], [-4.032, 4.093, -7.1], [-0.006, 4.025, -7.061], [0.008, 8.025, -7.046], [-0.001, 10.076, -5.69], [-4.017, 6.071, -5.678], [-4.01, 9.99, -5.679], [0.002, 1.975, -5.695], [0.0, 6.021, -5.641], [2.007, 6.021, -4.257], [-2.007, 2.007, -4.257], [-2.007, 6.021, -4.257], [-2.007, 10.034, -4.257], [-6.021, 6.021, -4.257], [2.007, 8.028, -2.838], [-2.007, 4.014, -2.838], [-2.007, 8.028, -2.838], [-6.021, 4.014, -2.838], [2.007, 4.014, -2.838], [-4.014, 8.028, -1.419], [4.014, 8.028, -1.419], [0.0, 4.014, -1.419], [0.0, 8.028, -1.419], [-4.014, 4.014, -1.419], [-4.014, 10.034, 0.0], [0.0, 2.007, 0.0], [0.0, 6.021, 0.0], [-4.014, 2.007, 0.0], [-4.014, 6.021, 0.0], [-2.007, 6.021, 1.419], [-2.007, 10.034, 1.419], [-6.021, 6.021, 1.419], [2.007, 6.021, 1.419], [-2.007, 2.007, 1.419], [-2.007, 8.028, 2.838], [-6.021, 4.014, 2.838], [2.007, 4.014, 2.838], [2.007, 8.028, 2.838], [-2.007, 4.014, 2.838], [0.0, 4.014, 4.257], [0.0, 8.028, 4.257], [-4.014, 4.014, 4.257], [-4.014, 8.028, 4.257], [0.0, 0.0, 4.257], [0.034, 6.022, 5.689], [-4.062, 2.002, 5.678], [-4.016, 6.018, 5.639], [-3.97, 10.038, 5.677], [-0.042, 2.003, 5.691], [-2.016, 6.006, 7.049], [-6.018, 6.021, 7.048], [-2.086, 1.981, 7.103], [2.077, 6.04, 7.097], [-2.01, 10.03, 7.169], [-5.914, 8.013, 8.456], [-2.116, 4.018, 8.476], [-2.011, 7.964, 8.56], [-6.026, 4.06, 8.568], [1.996, 8.022, 8.568], [0.007, 4.013, 9.718], [-0.008, 0.603, 9.92], [-0.016, 7.412, 9.935], [-3.985, 7.651, 10.058], [-4.053, 4.414, 10.069], [0.226, 5.53, 11.661], [-0.168, 2.481, 11.656], [-5.358, 6.192, 11.777], [-2.595, 5.838, 11.785], [-2.142, 8.636, 11.87], [-5.821, 3.39, 11.88], [-4.973, 9.018, 11.977], [-2.991, 3.025, 11.973], [0.655, 8.319, 12.167], [3.431, 7.735, 12.186], [1.343, 3.788, 13.608], [-1.267, 4.226, 13.613], [-1.031, 6.938, 13.71], [-6.922, 5.106, 13.718], [-3.746, 7.403, 13.724], [-4.215, 4.635, 13.725], [-3.304, 10.152, 13.777], [-0.653, 9.906, 13.769], [1.742, 6.493, 13.767], [-1.684, 1.535, 13.768], [-4.988, 9.008, 15.522], [-5.376, 6.242, 15.522], [-5.796, 3.429, 15.585], [-2.162, 8.609, 15.573], [0.214, 5.401, 15.547], [-0.144, 2.624, 15.547], [3.444, 7.815, 15.476], [-2.582, 5.799, 15.521], [-2.976, 3.03, 15.524], [0.629, 8.236, 15.491], [1.448, 3.818, 17.345], [-7.006, 5.022, 17.339], [-3.399, 10.23, 17.346], [-3.78, 7.421, 17.35], [-1.384, 4.209, 17.345], [-1.763, 1.394, 17.315], [1.845, 6.624, 17.316], [-4.176, 4.635, 17.355], [-0.553, 9.836, 17.347], [-0.964, 7.019, 17.335], [-4.987, 9.028, 19.152], [-5.387, 6.222, 19.164], [-5.788, 3.422, 19.141], [-2.166, 8.634, 19.149], [0.236, 5.417, 19.134], [-0.171, 2.608, 19.144], [3.441, 7.83, 19.141], [-2.571, 5.822, 19.16], [-2.978, 3.017, 19.142], [0.645, 8.233, 19.126], [1.429, 3.806, 20.953], [-6.981, 5.018, 20.971], [-3.368, 10.265, 20.945], [-3.772, 7.416, 20.949], [-1.376, 4.225, 20.946], [-1.77, 1.407, 20.939], [1.832, 6.628, 20.939], [-4.199, 4.61, 20.98], [-0.561, 9.854, 20.953], [-0.951, 7.031, 20.943], [-5.0, 9.029, 22.714], [-5.374, 6.233, 22.803], [-5.794, 3.421, 22.822], [-2.151, 8.649, 22.712], [0.219, 5.436, 22.772], [-0.181, 2.639, 22.744], [3.427, 7.838, 22.76], [-2.549, 5.829, 22.766], [-2.957, 3.001, 22.747], [0.66, 8.231, 22.769]]}}, {"contact_face": "(100)", "contact_strains_percent": [1.8, -1.7], "area_angstrom2": 80.6, "formula": "Al40As35Au40Cu32", "electron_barrier_eV": 1.01, "hole_barrier_eV": 0.99, "interface_energy_J_per_m2": 0.71, "k_mesh": [6, 2, 1], "largest_force_eV_per_angstrom": 0.023, "relaxation_settled": true, "thickest_mixed_layer_angstrom": 0.0, "contact_atoms": 72, "contact_atoms_over_3.6_angstrom_from_the_semiconductors": 50, "structure_from_the_learned_potential": {"lattice_angstrom": [[4.014, 4.014, 0.0], [-12.041, 8.028, 0.0], [0.51, -0.494, 35.182]], "species": ["Au", "Au", "Au", "Au", "Au", "Au", "Au", "Au", "Cu", "Cu", "Cu", "Cu", "Cu", "Cu", "Cu", "Cu", "Au", "Au", "Au", "Au", "Au", "Au", "Au", "Au", "Al", "Al", "Al", "Al", "Al", "As", "As", "As", "As", "As", "Al", "Al", "Al", "Al", "Al", "As", "As", "As", "As", "As", "Al", "Al", "Al", "Al", "Al", "As", "As", "As", "As", "As", "Al", "Al", "Al", "Al", "Al", "As", "As", "As", "As", "As", "Al", "Al", "Al", "Al", "Al", "As", "As", "As", "As", "As", "Al", "Al", "Al", "Al", "Al", "As", "As", "As", "As", "As", "Al", "Al", "Al", "Al", "Al", "As", "As", "As", "As", "As", "Al", "Al", "Al", "Al", "Al", "Au", "Au", "Au", "Au", "Au", "Au", "Au", "Au", "Cu", "Cu", "Cu", "Cu", "Cu", "Cu", "Cu", "Cu", "Au", "Au", "Au", "Au", "Au", "Au", "Au", "Au", "Cu", "Cu", "Cu", "Cu", "Cu", "Cu", "Cu", "Cu", "Au", "Au", "Au", "Au", "Au", "Au", "Au", "Au", "Cu", "Cu", "Cu", "Cu", "Cu", "Cu", "Cu", "Cu"], "cartesian_positions_angstrom": [[-8.252, 10.268, -14.751], [-7.784, 5.756, -14.762], [-10.295, 8.288, -14.747], [-5.737, 7.733, -14.747], [1.22, 4.795, -14.655], [-1.254, 7.268, -14.644], [-3.336, 5.317, -14.592], [-0.711, 2.734, -14.592], [-8.02, 8.009, -13.365], [-6.013, 10.019, -13.346], [-0.528, 0.406, -13.232], [1.658, 2.534, -13.225], [-3.499, 7.622, -13.197], [-5.687, 5.494, -13.192], [-2.909, 3.12, -13.152], [-1.135, 4.925, -13.149], [-10.241, 8.192, -11.855], [1.145, 4.912, -11.811], [-5.828, 7.854, -11.833], [-1.156, 7.131, -11.786], [-8.174, 10.165, -11.707], [-7.898, 5.88, -11.682], [-3.602, 5.456, -11.642], [-0.42, 2.566, -11.658], [-5.775, 5.86, -10.173], [1.757, 2.162, -10.186], [-6.041, 10.036, -10.165], [-1.923, 2.015, -9.804], [-2.106, 6.003, -9.787], [-5.996, 7.978, -8.656], [-10.063, 8.075, -8.66], [-6.018, 4.044, -8.477], [2.003, 3.977, -8.486], [-2.007, 4.006, -8.402], [-8.031, 8.028, -7.216], [-11.989, 7.98, -7.122], [-4.071, 8.078, -7.119], [-4.043, 4.03, -7.023], [0.031, 3.995, -7.026], [0.003, 1.961, -5.68], [-8.037, 6.061, -5.708], [-8.019, 9.996, -5.71], [0.0, 6.018, -5.657], [-4.017, 6.066, -5.68], [-6.021, 10.034, -4.257], [-2.007, 6.021, -4.257], [-6.021, 6.021, -4.257], [-10.034, 10.034, -4.257], [-2.007, 2.007, -4.257], [-10.034, 8.028, -2.838], [-2.007, 8.028, -2.838], [-6.021, 8.028, -2.838], [2.007, 4.014, -2.838], [-2.007, 4.014, -2.838], [-4.014, 8.028, -1.419], [0.0, 4.014, -1.419], [-4.014, 4.014, -1.419], [-8.028, 8.028, -1.419], [4.014, 4.014, -1.419], [-8.028, 6.021, 0.0], [0.0, 6.021, 0.0], [-4.014, 6.021, 0.0], [-8.028, 10.034, 0.0], [0.0, 2.007, 0.0], [-2.007, 6.021, 1.419], [2.007, 2.007, 1.419], [-2.007, 2.007, 1.419], [-6.021, 6.021, 1.419], [-6.021, 10.034, 1.419], [-2.007, 8.028, 2.838], [2.007, 4.014, 2.838], [-2.007, 4.014, 2.838], [-6.021, 8.028, 2.838], [-10.034, 8.028, 2.838], [0.0, 4.014, 4.257], [-8.028, 8.028, 4.257], [4.014, 4.014, 4.257], [-4.014, 4.014, 4.257], [-4.014, 8.028, 4.257], [0.046, 6.017, 5.681], [-8.066, 10.043, 5.711], [0.04, 1.997, 5.71], [-4.013, 6.02, 5.657], [-8.071, 6.024, 5.681], [-6.037, 6.054, 7.026], [-1.99, 5.991, 7.024], [-6.068, 10.09, 7.121], [-1.957, 1.951, 7.12], [2.007, 2.005, 7.216], [-2.012, 8.028, 8.399], [-6.054, 8.026, 8.486], [-1.974, 4.016, 8.48], [-9.982, 7.999, 8.66], [1.962, 4.037, 8.659], [-4.033, 3.933, 9.788], [-4.001, 8.142, 9.797], [-8.022, 12.031, 10.166], [-7.868, 7.783, 10.185], [-0.16, 4.269, 10.176], [-7.46, 5.619, 11.656], [-0.552, 6.444, 11.642], [-0.124, 2.145, 11.684], [-7.886, 9.897, 11.707], [1.846, 4.216, 11.831], [-2.888, 4.872, 11.783], [-5.107, 7.173, 11.802], [-9.86, 7.828, 11.855], [-5.097, 4.889, 13.14], [-2.888, 7.13, 13.148], [-0.515, 4.354, 13.191], [-2.399, 2.528, 13.196], [-7.488, 7.687, 13.226], [-5.603, 9.511, 13.229], [-12.045, 8.042, 13.347], [-10.039, 10.048, 13.367], [-0.692, 6.703, 14.592], [-7.286, 5.313, 14.589], [-5.224, 7.243, 14.649], [-2.755, 4.771, 14.643], [1.723, 4.303, 14.744], [-9.76, 7.77, 14.744], [-0.252, 2.256, 14.763], [-7.779, 9.813, 14.752], [-0.534, 4.521, 16.158], [-2.949, 7.026, 16.057], [-5.489, 9.501, 16.128], [-12.065, 8.055, 16.208], [-2.518, 2.55, 16.15], [-5.002, 4.954, 16.057], [-7.484, 7.52, 16.138], [-10.051, 10.069, 16.196], [-0.279, 2.296, 17.664], [-2.77, 4.783, 17.595], [-5.203, 7.221, 17.535], [-7.766, 9.789, 17.591], [1.705, 4.326, 17.643], [-0.734, 6.761, 17.587], [-7.231, 5.236, 17.517], [-9.774, 7.782, 17.589], [-0.562, 4.526, 19.123], [-2.966, 7.012, 19.033], [-5.487, 9.505, 18.974], [-12.068, 8.051, 19.051], [-2.503, 2.567, 19.123], [-5.009, 4.982, 19.026], [-7.488, 7.504, 18.984], [-10.035, 10.07, 19.042]]}, "structure_relaxed_in_r2scan": {"lattice_angstrom": [[4.014, 4.014, 0.0], [-12.041, 8.028, 0.0], [0.498, -0.496, 35.155]], "species": ["Au", "Au", "Au", "Au", "Au", "Au", "Au", "Au", "Cu", "Cu", "Cu", "Cu", "Cu", "Cu", "Cu", "Cu", "Au", "Au", "Au", "Au", "Au", "Au", "Au", "Au", "Al", "Al", "Al", "Al", "Al", "As", "As", "As", "As", "As", "Al", "Al", "Al", "Al", "Al", "As", "As", "As", "As", "As", "Al", "Al", "Al", "Al", "Al", "As", "As", "As", "As", "As", "Al", "Al", "Al", "Al", "Al", "As", "As", "As", "As", "As", "Al", "Al", "Al", "Al", "Al", "As", "As", "As", "As", "As", "Al", "Al", "Al", "Al", "Al", "As", "As", "As", "As", "As", "Al", "Al", "Al", "Al", "Al", "As", "As", "As", "As", "As", "Al", "Al", "Al", "Al", "Al", "Au", "Au", "Au", "Au", "Au", "Au", "Au", "Au", "Cu", "Cu", "Cu", "Cu", "Cu", "Cu", "Cu", "Cu", "Au", "Au", "Au", "Au", "Au", "Au", "Au", "Au", "Cu", "Cu", "Cu", "Cu", "Cu", "Cu", "Cu", "Cu", "Au", "Au", "Au", "Au", "Au", "Au", "Au", "Au", "Cu", "Cu", "Cu", "Cu", "Cu", "Cu", "Cu", "Cu"], "cartesian_positions_angstrom": [[-8.251, 10.272, -14.744], [-7.775, 5.751, -14.754], [-10.3, 8.3, -14.73], [-5.734, 7.73, -14.72], [1.234, 4.79, -14.654], [-1.258, 7.272, -14.639], [-3.327, 5.32, -14.592], [-0.702, 2.728, -14.587], [-8.025, 8.011, -13.365], [-6.006, 10.024, -13.361], [-0.513, 0.401, -13.211], [1.666, 2.535, -13.225], [-3.511, 7.623, -13.169], [-5.684, 5.494, -13.179], [-2.922, 3.114, -13.167], [-1.112, 4.921, -13.153], [-10.216, 8.177, -11.834], [1.183, 4.898, -11.807], [-5.86, 7.879, -11.805], [-1.179, 7.138, -11.784], [-8.161, 10.162, -11.694], [-7.907, 5.886, -11.679], [-3.589, 5.422, -11.635], [-0.407, 2.585, -11.644], [-5.79, 5.845, -10.182], [1.78, 2.164, -10.178], [-6.036, 10.043, -10.142], [-1.911, 2.016, -9.794], [-2.095, 6.006, -9.779], [-5.998, 7.978, -8.652], [-10.066, 8.076, -8.644], [-6.029, 4.055, -8.465], [2.006, 3.97, -8.475], [-2.012, 4.008, -8.396], [-8.03, 8.027, -7.217], [-11.994, 7.98, -7.114], [-4.072, 8.078, -7.115], [-4.046, 4.031, -7.026], [0.027, 3.995, -7.03], [0.003, 1.964, -5.672], [-8.038, 6.062, -5.698], [-8.019, 9.994, -5.699], [-0.001, 6.019, -5.653], [-4.018, 6.065, -5.673], [-6.021, 10.034, -4.257], [-2.007, 6.021, -4.257], [-6.021, 6.021, -4.257], [-10.034, 10.034, -4.257], [-2.007, 2.007, -4.257], [-10.034, 8.028, -2.838], [-2.007, 8.028, -2.838], [-6.021, 8.028, -2.838], [2.007, 4.014, -2.838], [-2.007, 4.014, -2.838], [-4.014, 8.028, -1.419], [0.0, 4.014, -1.419], [-4.014, 4.014, -1.419], [-8.028, 8.028, -1.419], [4.014, 4.014, -1.419], [-8.028, 6.021, 0.0], [0.0, 6.021, 0.0], [-4.014, 6.021, 0.0], [-8.028, 10.034, 0.0], [0.0, 2.007, 0.0], [-2.007, 6.021, 1.419], [2.007, 2.007, 1.419], [-2.007, 2.007, 1.419], [-6.021, 6.021, 1.419], [-6.021, 10.034, 1.419], [-2.007, 8.028, 2.838], [2.007, 4.014, 2.838], [-2.007, 4.014, 2.838], [-6.021, 8.028, 2.838], [-10.034, 8.028, 2.838], [0.0, 4.014, 4.257], [-8.028, 8.028, 4.257], [4.014, 4.014, 4.257], [-4.014, 4.014, 4.257], [-4.014, 8.028, 4.257], [0.048, 6.017, 5.674], [-8.068, 10.044, 5.698], [0.044, 1.997, 5.698], [-4.012, 6.021, 5.654], [-8.068, 6.025, 5.673], [-6.035, 6.054, 7.032], [-1.987, 5.995, 7.028], [-6.067, 10.088, 7.111], [-1.952, 1.952, 7.117], [2.009, 2.007, 7.218], [-2.005, 8.03, 8.398], [-6.058, 8.037, 8.473], [-1.957, 4.011, 8.465], [-9.981, 7.999, 8.644], [1.963, 4.04, 8.655], [-4.015, 3.917, 9.779], [-3.998, 8.139, 9.792], [-8.014, 12.028, 10.145], [-7.865, 7.808, 10.176], [-0.165, 4.25, 10.184], [-7.432, 5.626, 11.641], [-0.588, 6.449, 11.639], [-0.123, 2.131, 11.676], [-7.89, 9.906, 11.692], [1.865, 4.183, 11.82], [-2.881, 4.833, 11.792], [-5.113, 7.216, 11.814], [-9.87, 7.852, 11.847], [-5.103, 4.909, 13.158], [-2.892, 7.113, 13.171], [-0.512, 4.352, 13.187], [-2.399, 2.509, 13.179], [-7.491, 7.689, 13.233], [-5.608, 9.527, 13.218], [-12.04, 8.042, 13.363], [-10.044, 10.042, 13.371], [-0.692, 6.705, 14.601], [-7.298, 5.316, 14.59], [-5.241, 7.254, 14.659], [-2.744, 4.757, 14.648], [1.726, 4.296, 14.733], [-9.753, 7.762, 14.741], [-0.261, 2.26, 14.76], [-7.782, 9.815, 14.746], [-0.521, 4.526, 16.151], [-2.967, 7.014, 16.038], [-5.493, 9.504, 16.127], [-12.059, 8.061, 16.197], [-2.529, 2.536, 16.141], [-4.992, 4.97, 16.039], [-7.49, 7.523, 16.141], [-10.061, 10.059, 16.189], [-0.298, 2.306, 17.651], [-2.758, 4.768, 17.582], [-5.218, 7.228, 17.538], [-7.767, 9.791, 17.574], [1.713, 4.314, 17.621], [-0.754, 6.774, 17.569], [-7.223, 5.223, 17.498], [-9.777, 7.778, 17.582], [-0.55, 4.532, 19.123], [-2.981, 7.006, 19.02], [-5.488, 9.508, 18.963], [-12.068, 8.052, 19.038], [-2.52, 2.555, 19.116], [-5.006, 4.987, 19.013], [-7.498, 7.501, 18.978], [-10.04, 10.067, 19.011]]}}, {"contact_face": "(001)", "contact_strains_percent": [3.6, 3.6], "area_angstrom2": 80.6, "formula": "Al41As35Au45Cu36", "electron_barrier_eV": 1.0, "hole_barrier_eV": 0.99, "interface_energy_J_per_m2": 0.78, "rough_electron_barriers_at_the_semiconductors_upper_and_lower_faces_from_the_field_in_its_middle_eV": [1.09, 0.92], "k_mesh": [4, 4, 1], "largest_force_eV_per_angstrom": 0.077, "relaxation_settled": true, "thickest_mixed_layer_angstrom": 0.0, "contact_atoms": 81, "contact_atoms_over_3.6_angstrom_from_the_semiconductors": 56, "structure_from_the_learned_potential": {"lattice_angstrom": [[4.014, 8.028, 0.0], [-8.028, 4.014, 0.0], [-1.356, 5.283, 36.759]], "species": ["Au", "Au", "Au", "Au", "Au", "Au", "Au", "Au", "Au", "Cu", "Cu", "Cu", "Cu", "Cu", "Cu", "Cu", "Cu", "Cu", "Au", "Au", "Au", "Au", "Au", "Au", "Au", "Au", "Au", "Al", "Al", "Al", "Al", "Al", "Al", "As", "As", "As", "As", "As", "Al", "Al", "Al", "Al", "Al", "As", "As", "As", "As", "As", "Al", "Al", "Al", "Al", "Al", "As", "As", "As", "As", "As", "Al", "Al", "Al", "Al", "Al", "As", "As", "As", "As", "As", "Al", "Al", "Al", "Al", "Al", "As", "As", "As", "As", "As", "Al", "Al", "Al", "Al", "Al", "As", "As", "As", "As", "As", "Al", "Al", "Al", "Al", "Al", "As", "As", "As", "As", "As", "Al", "Al", "Al", "Al", "Al", "Au", "Au", "Au", "Au", "Au", "Au", "Au", "Au", "Au", "Cu", "Cu", "Cu", "Cu", "Cu", "Cu", "Cu", "Cu", "Cu", "Au", "Au", "Au", "Au", "Au", "Au", "Au", "Au", "Au", "Cu", "Cu", "Cu", "Cu", "Cu", "Cu", "Cu", "Cu", "Cu", "Au", "Au", "Au", "Au", "Au", "Au", "Au", "Au", "Au", "Cu", "Cu", "Cu", "Cu", "Cu", "Cu", "Cu", "Cu", "Cu"], "cartesian_positions_angstrom": [[0.638, 1.373, -15.293], [-4.661, 10.657, -15.268], [-4.679, 4.073, -15.189], [2.0, 4.021, -15.227], [0.656, 7.97, -15.188], [-2.051, 9.335, -15.167], [-0.619, 5.356, -15.162], [-3.396, 6.684, -15.135], [-1.967, 2.692, -15.21], [0.005, 10.04, -13.736], [-4.062, 8.689, -13.541], [0.034, 3.344, -13.564], [-6.773, 3.48, -13.604], [2.749, 8.565, -13.609], [1.496, 6.063, -13.531], [-5.532, 5.977, -13.541], [-1.386, 7.239, -13.508], [-2.621, 4.78, -13.524], [-1.916, 9.402, -12.18], [-2.093, 2.636, -12.183], [1.999, 4.006, -11.948], [0.778, 8.06, -11.868], [-4.798, 3.979, -11.875], [-0.388, 5.352, -11.735], [-3.637, 6.673, -11.736], [-4.458, 10.67, -11.665], [0.442, 1.366, -11.67], [-1.442, 7.379, -10.685], [-2.582, 4.647, -10.683], [1.714, 6.005, -10.129], [-5.733, 6.03, -10.128], [-2.505, 10.284, -9.94], [-1.51, 1.747, -9.942], [2.005, 4.011, -8.626], [1.985, 7.889, -8.497], [-6.003, 4.144, -8.497], [-1.998, 3.779, -8.504], [-2.018, 8.25, -8.505], [-4.055, 8.018, -7.144], [0.036, 4.023, -7.143], [-0.016, 8.095, -7.087], [-4.004, 3.946, -7.087], [4.012, 8.028, -7.074], [0.0, 10.034, -5.63], [-4.007, 6.006, -5.718], [-4.004, 10.014, -5.69], [-0.01, 2.026, -5.69], [-0.006, 6.035, -5.718], [2.007, 6.021, -4.257], [-2.007, 2.007, -4.257], [-2.007, 6.021, -4.257], [-2.007, 10.034, -4.257], [-6.021, 6.021, -4.257], [2.007, 8.028, -2.838], [-2.007, 4.014, -2.838], [-2.007, 8.028, -2.838], [-6.021, 4.014, -2.838], [2.007, 4.014, -2.838], [-4.014, 8.028, -1.419], [4.014, 8.028, -1.419], [0.0, 4.014, -1.419], [0.0, 8.028, -1.419], [-4.014, 4.014, -1.419], [-4.014, 10.034, 0.0], [0.0, 2.007, 0.0], [0.0, 6.021, 0.0], [-4.014, 2.007, 0.0], [-4.014, 6.021, 0.0], [-2.007, 6.021, 1.419], [-2.007, 10.034, 1.419], [-6.021, 6.021, 1.419], [2.007, 6.021, 1.419], [-2.007, 2.007, 1.419], [-2.007, 8.028, 2.838], [-6.021, 4.014, 2.838], [2.007, 4.014, 2.838], [2.007, 8.028, 2.838], [-2.007, 4.014, 2.838], [0.0, 4.014, 4.257], [0.0, 8.028, 4.257], [-4.014, 4.014, 4.257], [-4.014, 8.028, 4.257], [0.0, 0.0, 4.257], [-0.011, 6.029, 5.734], [-4.038, 2.002, 5.701], [-4.0, 6.031, 5.684], [-3.983, 10.028, 5.657], [0.01, 1.997, 5.659], [-1.994, 2.033, 7.057], [-6.015, 6.013, 7.072], [2.072, 6.062, 7.07], [-2.039, 9.98, 7.149], [-2.046, 6.06, 7.182], [1.872, 4.041, 8.443], [-5.938, 3.995, 8.524], [2.161, 8.07, 8.493], [-2.065, 3.993, 8.538], [-2.139, 8.034, 8.675], [0.058, 8.038, 9.733], [0.156, 0.47, 9.929], [-0.088, 4.285, 10.017], [-3.992, 3.552, 10.062], [-5.251, 7.37, 10.577], [-2.952, 8.017, 11.276], [-0.582, 6.42, 11.523], [0.534, 2.405, 11.62], [0.576, 9.506, 11.651], [-2.036, 10.717, 11.732], [-4.617, 5.283, 11.834], [1.969, 5.372, 11.873], [-2.043, 3.97, 11.919], [3.315, 7.81, 12.115], [-3.864, 9.622, 13.265], [-2.622, 6.173, 13.31], [-1.344, 8.548, 13.342], [1.094, 7.444, 13.385], [-5.324, 7.328, 13.339], [-0.006, 4.575, 13.423], [-1.445, 1.918, 13.48], [-6.63, 4.61, 13.48], [-4.08, 3.273, 13.515], [2.012, 5.322, 14.97], [-2.064, 10.563, 15.061], [-4.647, 5.361, 15.024], [3.313, 7.892, 15.026], [-2.027, 4.001, 15.057], [-0.704, 6.6, 15.088], [0.67, 2.608, 14.985], [0.59, 9.308, 15.119], [-3.347, 7.925, 15.131], [-5.412, 7.33, 16.672], [-2.702, 5.938, 16.758], [0.04, 4.596, 16.663], [-6.694, 4.625, 16.596], [-4.055, 3.339, 16.661], [-1.32, 1.945, 16.608], [-4.063, 9.931, 16.69], [-1.379, 8.593, 16.745], [1.316, 7.252, 16.677], [2.001, 5.281, 18.349], [-3.4, 7.958, 18.364], [-0.676, 6.592, 18.333], [0.656, 2.585, 18.308], [-4.754, 5.301, 18.312], [-1.995, 3.919, 18.295], [3.343, 7.962, 18.246], [-2.043, 10.664, 18.276], [0.672, 9.315, 18.245], [-5.398, 7.282, 20.008], [-2.738, 5.916, 19.919], [0.016, 4.585, 19.945], [-6.754, 4.585, 19.969], [-4.04, 3.272, 19.885], [-1.347, 1.882, 19.905], [-4.006, 10.017, 19.964], [-1.346, 8.678, 19.874], [1.345, 7.331, 19.902]]}, "structure_relaxed_in_r2scan": {"lattice_angstrom": [[4.014, 8.028, 0.0], [-8.028, 4.014, 0.0], [-1.353, 5.292, 36.771]], "species": ["Au", "Au", "Au", "Au", "Au", "Au", "Au", "Au", "Au", "Cu", "Cu", "Cu", "Cu", "Cu", "Cu", "Cu", "Cu", "Cu", "Au", "Au", "Au", "Au", "Au", "Au", "Au", "Au", "Au", "Al", "Al", "Al", "Al", "Al", "Al", "As", "As", "As", "As", "As", "Al", "Al", "Al", "Al", "Al", "As", "As", "As", "As", "As", "Al", "Al", "Al", "Al", "Al", "As", "As", "As", "As", "As", "Al", "Al", "Al", "Al", "Al", "As", "As", "As", "As", "As", "Al", "Al", "Al", "Al", "Al", "As", "As", "As", "As", "As", "Al", "Al", "Al", "Al", "Al", "As", "As", "As", "As", "As", "Al", "Al", "Al", "Al", "Al", "As", "As", "As", "As", "As", "Al", "Al", "Al", "Al", "Al", "Au", "Au", "Au", "Au", "Au", "Au", "Au", "Au", "Au", "Cu", "Cu", "Cu", "Cu", "Cu", "Cu", "Cu", "Cu", "Cu", "Au", "Au", "Au", "Au", "Au", "Au", "Au", "Au", "Au", "Cu", "Cu", "Cu", "Cu", "Cu", "Cu", "Cu", "Cu", "Cu", "Au", "Au", "Au", "Au", "Au", "Au", "Au", "Au", "Au", "Cu", "Cu", "Cu", "Cu", "Cu", "Cu", "Cu", "Cu", "Cu"], "cartesian_positions_angstrom": [[0.62, 1.372, -15.302], [-4.64, 10.639, -15.264], [-4.655, 4.08, -15.174], [2.0, 4.023, -15.205], [0.649, 7.967, -15.18], [-2.064, 9.329, -15.161], [-0.604, 5.376, -15.151], [-3.403, 6.655, -15.118], [-1.968, 2.682, -15.204], [-0.002, 10.035, -13.741], [-4.038, 8.651, -13.539], [0.013, 3.356, -13.569], [-6.771, 3.509, -13.6], [2.764, 8.539, -13.599], [1.523, 6.094, -13.52], [-5.567, 5.942, -13.532], [-1.422, 7.235, -13.485], [-2.568, 4.781, -13.494], [-1.931, 9.415, -12.169], [-2.086, 2.61, -12.171], [1.996, 4.004, -12.0], [0.729, 8.107, -11.918], [-4.76, 3.93, -11.912], [-0.321, 5.411, -11.705], [-3.705, 6.606, -11.714], [-4.448, 10.637, -11.676], [0.436, 1.398, -11.648], [-1.517, 7.368, -10.697], [-2.513, 4.651, -10.697], [1.762, 5.963, -10.103], [-5.772, 6.085, -10.089], [-2.495, 10.304, -9.93], [-1.501, 1.757, -9.919], [2.009, 4.021, -8.568], [1.978, 7.883, -8.514], [-5.995, 4.164, -8.504], [-2.005, 3.779, -8.496], [-2.007, 8.267, -8.504], [-4.034, 8.021, -7.129], [0.025, 4.027, -7.127], [-0.007, 8.093, -7.089], [-4.007, 3.95, -7.083], [4.01, 8.03, -7.084], [-0.0, 10.034, -5.626], [-4.004, 6.006, -5.707], [-4.003, 10.022, -5.682], [-0.012, 2.024, -5.682], [-0.009, 6.04, -5.706], [2.007, 6.021, -4.257], [-2.007, 2.007, -4.257], [-2.007, 6.021, -4.257], [-2.007, 10.034, -4.257], [-6.021, 6.021, -4.257], [2.007, 8.028, -2.838], [-2.007, 4.014, -2.838], [-2.007, 8.028, -2.838], [-6.021, 4.014, -2.838], [2.007, 4.014, -2.838], [-4.014, 8.028, -1.419], [4.014, 8.028, -1.419], [0.0, 4.014, -1.419], [0.0, 8.028, -1.419], [-4.014, 4.014, -1.419], [-4.014, 10.034, 0.0], [0.0, 2.007, 0.0], [0.0, 6.021, 0.0], [-4.014, 2.007, 0.0], [-4.014, 6.021, 0.0], [-2.007, 6.021, 1.419], [-2.007, 10.034, 1.419], [-6.021, 6.021, 1.419], [2.007, 6.021, 1.419], [-2.007, 2.007, 1.419], [-2.007, 8.028, 2.838], [-6.021, 4.014, 2.838], [2.007, 4.014, 2.838], [2.007, 8.028, 2.838], [-2.007, 4.014, 2.838], [0.0, 4.014, 4.257], [0.0, 8.028, 4.257], [-4.014, 4.014, 4.257], [-4.014, 8.028, 4.257], [0.0, 0.0, 4.257], [-0.016, 6.028, 5.719], [-4.038, 2.002, 5.689], [-4.004, 6.031, 5.676], [-3.989, 10.028, 5.652], [0.01, 1.997, 5.655], [-1.996, 2.021, 7.058], [-6.016, 6.006, 7.076], [2.061, 6.048, 7.07], [-2.038, 9.986, 7.138], [-2.047, 6.061, 7.174], [1.859, 4.028, 8.448], [-5.938, 3.986, 8.521], [2.158, 8.051, 8.482], [-2.079, 3.993, 8.52], [-2.109, 8.041, 8.647], [0.074, 8.026, 9.74], [0.144, 0.42, 9.912], [-0.114, 4.287, 9.994], [-3.984, 3.585, 10.06], [-5.26, 7.393, 10.59], [-2.923, 7.984, 11.212], [-0.574, 6.392, 11.52], [0.505, 2.386, 11.572], [0.542, 9.516, 11.662], [-2.045, 10.71, 11.747], [-4.588, 5.309, 11.841], [1.99, 5.42, 11.857], [-2.054, 3.968, 11.954], [3.361, 7.824, 12.136], [-3.852, 9.563, 13.229], [-2.61, 6.215, 13.304], [-1.36, 8.527, 13.329], [1.107, 7.486, 13.372], [-5.336, 7.348, 13.309], [0.022, 4.538, 13.403], [-1.451, 1.91, 13.488], [-6.599, 4.629, 13.49], [-4.104, 3.277, 13.531], [2.012, 5.345, 14.928], [-2.079, 10.543, 15.047], [-4.636, 5.395, 15.015], [3.324, 7.906, 15.031], [-2.019, 4.01, 15.024], [-0.686, 6.592, 15.065], [0.666, 2.598, 14.997], [0.577, 9.318, 15.128], [-3.356, 7.922, 15.144], [-5.428, 7.354, 16.672], [-2.686, 5.942, 16.752], [0.062, 4.601, 16.649], [-6.673, 4.624, 16.594], [-4.059, 3.368, 16.638], [-1.321, 1.955, 16.602], [-4.075, 9.928, 16.678], [-1.378, 8.574, 16.746], [1.303, 7.246, 16.681], [2.009, 5.292, 18.368], [-3.404, 7.96, 18.373], [-0.673, 6.587, 18.348], [0.657, 2.59, 18.302], [-4.754, 5.31, 18.317], [-1.991, 3.917, 18.288], [3.335, 7.956, 18.225], [-2.029, 10.668, 18.257], [0.667, 9.331, 18.226], [-5.403, 7.282, 20.03], [-2.745, 5.898, 19.923], [0.029, 4.593, 19.953], [-6.772, 4.584, 19.974], [-4.033, 3.283, 19.899], [-1.338, 1.862, 19.906], [-3.976, 10.037, 19.967], [-1.343, 8.701, 19.884], [1.344, 7.35, 19.918]]}}], "notes_on_the_results": {"notes": ["the search could add or remove atoms at the chemical potentials given, as if from a reservoir, and the interface energy includes what that gained; had the two crystals been their only source, with pure elements left over, the same cells would give 1.02 J/m², or less if those elements reacted in turn"]}, "run_times": ["structure search with the learned potential PET-MAD, 7 runs (98 to 165 atoms): 406 to 598 s each on 16 vCPUs (AMD EPYC, Intel Xeon).", "r²SCAN relaxation in our DFT code, 4 runs (132 to 165 atoms): 162 to 360 s each on 16 vCPUs (AMD EPYC).", "r²SCAN single point in our DFT code (132 atoms): 837 s on 16 vCPUs (AMD EPYC).", "r²SCAN single point in our DFT code, 2 runs (157 to 165 atoms): 206 to 286 s each on 60 vCPUs (AMD EPYC, Intel Xeon).", "r²SCAN single point in our DFT code (147 atoms): 285 s on 16 vCPUs (AMD EPYC)."]}